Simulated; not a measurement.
{"formula": "Cu8Zn2Si", "space_group": "C2/m", "property": "orbital make-up of the electronic states", "method": {"name": "r²SCAN, with Löwdin's projections of the states", "program": "our DFT code", "known_error": "In our tests on 61 crystals, our DFT code and VASP agreed within 0.05 eV on a centre and 1 point on a share nine times in ten, but another choice of orbitals often changes a share by 10 to 60% of itself, and typically moves a centre by 0.1 eV, or by 0.3 for an early metal's d and 0.7 for a metal's p."}, "notes": ["Our DFT code projects the states on free atoms' orbitals, made orthogonal by Löwdin's method, and our own script averages over energy, so counts and shares are approximate.", "A shell's centre is the mean energy of the middle 80% of its filled states, over all its element's atoms, and its marks are the means around their 10% and 90% points. Its count includes its share of the bonds, so a formally empty shell has one too.", "In our tests against measurement (in arXiv:1505.05245 and arXiv:2007.11150), r²SCAN put the d states of Zn and Cd 1.6 to 3.2 eV too high.", "Energies are from the Fermi level, and states are counted down to −12 eV, or −17 for Zn 3d and Si 3p. A shell may have gaps between its marks, so its centre is a mean and needn't be a level. Weight in a distant band can pull a mark far out, and the centre too.", "Densities of states are of both spins, and are converged to about 5%, except beside narrow peaks and in dips. Those at the Fermi level are averaged over about 0.1 eV, so beside a steep edge they take in its tail."], "caution": "Some of these results are doubtful; see the notes after them.", "structure": {"cell": {"a": 12.946, "b": 3.664, "c": 5.714, "beta": 105.91}, "sites": [["Cu", "4i", 0.0891, 0, 0.4423], ["Cu", "4i", 0.1782, 0, 0.911], ["Cu", "4i", 0.3638, 0, 0.8227], ["Cu", "4i", 0.4573, 0, 0.2732], ["Zn", "4i", 0.2784, 0, 0.3596], ["Si", "2a", 0, 0, 0]], "relaxed_in": "r²SCAN", "starting_structure": "a calculated one from the Alexandria database"}, "values": {"filled_shells": {"Cu 3d": {"electrons_per_atom": 9.8, "centre_eV": -3.38, "lower_mark_eV": -4.8, "upper_mark_eV": -2.2}, "Zn 3d": {"electrons_per_atom": 10.0, "centre_eV": -7.78, "lower_mark_eV": -8.1, "upper_mark_eV": -7.1}, "Si 3p": {"electrons_per_atom": 3.5, "centre_eV": -4.49, "lower_mark_eV": -7.6, "upper_mark_eV": -0.7}}, "states_at_the_fermi_level_per_eV_per_atom": 0.26, "mean_states_per_eV_per_atom_in_ranges_from_the_fermi_level": {"−1.5 to 0 eV": 0.34, "−0.3 to 0 eV": 0.28, "0 to 0.3 eV": 0.26, "0 to 1.5 eV": 0.23}, "shares_at_the_fermi_level_percent": {"Cu 3d": 24, "Si 3p": 17, "the rest": 59}, "states_at_the_fermi_level_per_eV_per_atom_of_its_element": {"Cu 3d": 0.086, "Zn 3d": 0.007, "Si 3p": 0.5}}, "ground_state": {"method": "r²SCAN", "program": "our DFT code", "energy_above_hull_meV_per_atom": 14, "magnetic_order": "none"}, "notes_on_the_results": {"notes": ["Within 1.5 eV of the Fermi level the density of states, per eV and atom and averaged over about 0.1 eV, is highest (0.45) at the lower end of that range. Within 1.5 eV of the Fermi level it is lowest (0.17) at the upper end of that range.", "The rest of the states lies in shells that aren't named, such as most elements' outer s, or in no orbital, as between the atoms. At the Fermi level it is so large that the named shells are a poor description. Most metals' empty p shells aren't projected on, so their neighbours' counts and shares take in part of that weight."]}, "run_times": {"this_property": ["Our DFT code, r²SCAN single point with density of states (11 atoms, 700 k-points, 4,332-point k-mesh for the density of states): 79 s on 16 vCPUs (AMD EPYC)."]}}